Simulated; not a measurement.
{"material": "Ru₂Si on CdZnTe₂(001)", "family": "semiconductors under one contact", "design": {"semiconductor": "CdZnTe2", "face": "(001)", "contact": "Ru2Si"}, "name": "Ru₂Si on CdZnTe₂(001)", "semiconductor": "CdZnTe2", "semiconductor_face": "(001)", "contact": "Ru2Si", "contact_structure": "Co₂Si type", "contact_space_group": "Pnma", "spin": "none, so any magnetic order is left out", "terminating_element": null, "segregated_element": null, "method": "Periodic cells of alternating semiconductor and contact, each with two interfaces and its own orientation of the contact, which takes the strain. The learned potential PET-MAD chose each cell's endings and arrangement. Our DFT code then relaxed all but the semiconductor's middle in r²SCAN (PAW, 480 eV). A barrier joins r²SCAN's Fermi level to the bulk's HSE06 band edges through the electrostatic potential in that middle, with spin–orbit coupling in the valence edge. It and the interface energy are means of the cell's two interfaces. The interface energy is against the bulk semiconductor and the strained contact, whose strain energy is the learned potential's, at the chemical potentials given, which are in the middle of any range that is left free, and against the pure element for any added atoms. That with no reservoir has each cell at the potentials that favour it least, of those that the two crystals allow with the difference between the two mixed elements held as given. A relaxation has settled once its forces are under 0.12 eV/Å and the next step promises under 0.03 eV, or once they are under 0.35 eV/Å and two steps have gained under 0.03 eV.", "check_against_measurements": {"summary": "The calculated electron barriers were compared with 84 published values, for cleanly laid metals and a few silicides on 16 semiconductors, and their difference between two semiconductors under one contact was 0.42 eV off (root mean square), or 0.38 eV without two partly finished cases. Diamond, SiC, GaN and ZnO were then set aside, as their barriers had been 0.6 to 1.2 eV off in separate checks of changing the contact, and on the other eleven it was 0.30 eV off, against 0.58 eV for predicting none, with barriers that were 0.16 eV too low on average, and nearly 0.4 eV on ZnS, ZnTe and CdTe. The difference between two contacts on one III–V crystal was worse than predicting none, and so was that between two nitrides or other such compounds on Si or Ge. On Ge, counting a later comparison, six of the seven contacts that were calculated under 0.35 eV measure 0.49 to 0.60. The ordered alloys, InAs, GaSb, AlSb, AlP, BP, BAs, BeTe, CdSe, the polar faces of CdS, compound contacts on any of these but Si and Ge, hole barriers, interface energies and the effect of changing the face are unchecked.", "properties": {"electron barrier": {"bar": "missed, with an error in a change of 0.42 eV, against a bar of 0.40 and 1.50 for predicting no change, once two partly finished cases are counted", "least_change_taken_as_resolved": "0.45 eV"}}, "failed": {"a barrier's change between two contacts on one III–V crystal": "an error in a change of 0.22 eV, against a bar of 0.40 and 0.17 for predicting no change", "a barrier's change between two nitrides or other such compounds on Si or Ge": "an error in a change of 0.36 eV, against a bar of 0.40 and 0.26 for predicting no change"}}, "notes": ["every interface is clean and at 0 K; the search lets the outer 3 to 4 Å of each crystal mix, which for a reactive metal can take up most or all of the contact, as that may be only 11 Å thick", "the search is short and can miss the lowest arrangement, and the barriers have no image lowering or band bending", "the k-mesh is shifted to leave out the zone's centre, so states at a band's very edge aren't sampled; a negative barrier means that the Fermi level lies in the band, and its size is rough", "VASP supplied the band edges' small steps from the k-mesh to the true extrema, and the spin–orbit shift", "the two mixed elements' chemical potentials differ as the energies of formation of CdTe and ZnTe do, or as nearly as the contact allows", "CdZnTe₂ is an ordered crystal, which stands for the alloy with equal parts", "a parent compound's calculated gap is 0.2 to 0.4 eV too narrow, so this crystal's is probably narrower than the real alloy's"], "caution": "Some of these results are doubtful; see the notes after them.", "electron_barrier_eV": 0.73, "hole_barrier_eV": 0.75, "hse06_band_gap_eV": 1.48, "interface_energy_J_per_m2": 1.4, "interface_energy_with_no_reservoir_J_per_m2": 1.74, "values_are": "means over the cells", "cells_without_a_result": 0, "barrier_standard_error_eV": 0.17, "barrier_standard_error_is": "from the difference between a cell's two interfaces", "chemical_potentials_against_the_elements_eV": {"Cd": -0.56, "Zn": -0.56, "Te": -0.56, "Ru": -0.3, "Si": -0.6}, "cells": [{"contact_face": "(010)", "contact_strains_percent": [4.2, -1.6], "area_angstrom2": 119.8, "formula": "Cd24Ru84Si42Te54Zn23", "electron_barrier_eV": 0.66, "hole_barrier_eV": 0.82, "interface_energy_J_per_m2": 1.45, "rough_electron_barriers_at_the_semiconductors_upper_and_lower_faces_from_the_field_in_its_middle_eV": [0.99, 0.33], "depth_of_the_deepest_atom_whose_bonding_differs_from_the_bulks_angstrom": 3.5, "k_mesh": [4, 2, 1], "largest_force_eV_per_angstrom": 0.097, "relaxation_settled": true, "thickest_mixed_layer_angstrom": 0.0, "contact_atoms": 126, "contact_atoms_over_3.6_angstrom_from_the_semiconductors": 91, "structure_from_the_learned_potential": {"lattice_angstrom": [[8.936, 0.0, 0.0], [0.0, 13.403, 0.0], [-0.215, -4.305, 41.056]], "species": ["Ru", "Ru", "Ru", "Ru", "Ru", "Ru", "Ru", "Ru", "Ru", "Ru", "Ru", "Si", "Ru", "Si", "Si", "Si", "Si", "Si", "Si", "Si", "Si", "Si", "Si", "Si", "Ru", "Ru", "Ru", "Ru", "Ru", "Ru", "Ru", "Ru", "Ru", "Ru", "Ru", "Ru", "Te", "Te", "Te", "Te", "Te", "Te", "Cd", "Cd", "Cd", "Cd", "Cd", "Cd", "Te", "Te", "Te", "Te", "Te", "Te", "Zn", "Zn", "Zn", "Zn", "Zn", "Zn", "Te", "Te", "Te", "Te", "Te", "Te", "Cd", "Cd", "Cd", "Cd", "Cd", "Cd", "Te", "Te", "Te", "Te", "Te", "Te", "Zn", "Zn", "Zn", "Zn", "Zn", "Zn", "Te", "Te", "Te", "Te", "Te", "Te", "Cd", "Cd", "Cd", "Cd", "Cd", "Cd", "Te", "Te", "Te", "Te", "Te", "Te", "Zn", "Zn", "Zn", "Zn", "Zn", "Zn", "Te", "Te", "Te", "Te", "Te", "Te", "Cd", "Cd", "Cd", "Cd", "Cd", "Cd", "Te", "Te", "Te", "Te", "Te", "Te", "Zn", "Zn", "Zn", "Te", "Te", "Te", "Te", "Zn", "Te", "Zn", "Te", "Ru", "Ru", "Ru", "Ru", "Ru", "Ru", "Ru", "Ru", "Ru", "Ru", "Si", "Ru", "Si", "Si", "Si", "Ru", "Si", "Si", "Si", "Si", "Si", "Ru", "Ru", "Si", "Si", "Ru", "Si", "Ru", "Ru", "Ru", "Ru", "Ru", "Ru", "Ru", "Ru", "Ru", "Ru", "Ru", "Ru", "Ru", "Ru", "Ru", "Ru", "Ru", "Ru", "Si", "Si", "Si", "Si", "Si", "Si", "Ru", "Ru", "Ru", "Ru", "Ru", "Ru", "Si", "Si", "Si", "Ru", "Ru", "Ru", "Si", "Si", "Si", "Ru", "Ru", "Ru", "Ru", "Ru", "Ru", "Ru", "Ru", "Ru", "Ru", "Ru", "Ru", "Ru", "Ru", "Ru", "Si", "Si", "Si", "Si", "Si", "Si", "Ru", "Ru", "Ru"], "cartesian_positions_angstrom": [[4.662, 8.664, -16.668], [7.645, 4.201, -16.636], [1.684, 13.12, -16.632], [6.609, 6.788, -16.6], [3.626, 11.247, -16.584], [0.64, 2.312, -16.564], [6.472, 10.92, -16.524], [3.485, 1.995, -16.517], [3.972, 5.823, -16.511], [6.951, 1.356, -16.506], [0.524, 6.47, -16.497], [5.229, 3.74, -16.502], [0.999, 10.29, -16.486], [8.211, 12.666, -16.485], [2.255, 8.203, -16.495], [4.825, 13.385, -16.466], [7.822, 8.912, -16.458], [1.861, 4.438, -16.431], [4.586, 7.156, -14.71], [7.625, 2.668, -14.682], [1.65, 11.602, -14.647], [5.077, 10.902, -14.645], [2.097, 1.955, -14.622], [8.037, 6.446, -14.615], [6.064, 5.033, -14.542], [3.113, 9.449, -14.52], [0.13, 0.504, -14.506], [6.3, 8.807, -14.496], [3.352, 13.282, -14.477], [3.276, 4.066, -14.461], [0.363, 4.374, -14.469], [6.248, 13.003, -14.453], [5.283, 2.215, -14.394], [0.269, 8.533, -14.406], [8.242, 11.111, -14.368], [2.279, 6.662, -14.354], [4.833, 0.519, -12.45], [7.991, 12.814, -12.444], [1.866, 4.903, -12.429], [2.051, 8.408, -12.426], [7.694, 9.376, -12.419], [5.191, 3.914, -12.413], [0.225, 2.35, -12.364], [3.368, 11.24, -12.337], [5.874, 6.911, -12.299], [6.452, 2.384, -10.199], [6.878, 11.17, -10.091], [2.24, 6.647, -10.015], [4.241, 11.169, -9.503], [0.13, 2.235, -9.45], [4.871, 6.722, -9.462], [8.593, 6.711, -9.322], [0.479, 11.122, -9.207], [3.951, 2.232, -9.186], [0.029, -0.066, -7.835], [8.935, 4.527, -7.852], [8.937, 8.898, -7.811], [4.444, 13.443, -7.82], [4.496, 4.414, -7.817], [4.475, 8.931, -7.875], [6.702, 0.0, -6.376], [6.702, 4.468, -6.376], [6.702, 8.936, -6.376], [2.234, 13.403, -6.376], [2.234, 4.468, -6.376], [2.234, 8.936, -6.376], [6.702, 11.169, -4.653], [6.702, 2.234, -4.653], [6.702, 6.702, -4.653], [2.234, 11.169, -4.653], [2.234, 2.234, -4.653], [2.234, 6.702, -4.653], [0.0, 11.169, -2.929], [8.936, 2.234, -2.929], [0.0, 6.702, -2.929], [4.468, 11.169, -2.929], [4.468, 2.234, -2.929], [4.468, 6.702, -2.929], [0.0, 0.0, -1.464], [8.936, 4.468, -1.464], [8.936, 8.936, -1.464], [4.468, 13.403, -1.464], [4.468, 4.468, -1.464], [4.468, 8.936, -1.464], [6.702, 0.0, 0.0], [6.702, 4.468, 0.0], [6.702, 8.936, 0.0], [2.234, 13.403, 0.0], [2.234, 4.468, 0.0], [2.234, 8.936, 0.0], [6.702, 11.169, 1.724], [6.702, 2.234, 1.724], [6.702, 6.702, 1.724], [2.234, 11.169, 1.724], [2.234, 2.234, 1.724], [2.234, 6.702, 1.724], [0.0, 11.169, 3.447], [8.936, 2.234, 3.447], [0.0, 6.702, 3.447], [4.468, 11.169, 3.447], [4.468, 2.234, 3.447], [4.468, 6.702, 3.447], [0.0, 0.0, 4.912], [8.936, 4.468, 4.912], [8.936, 8.936, 4.912], [4.468, 13.403, 4.912], [4.468, 4.468, 4.912], [4.468, 8.936, 4.912], [6.702, 0.0, 6.376], [6.702, 4.468, 6.376], [6.702, 8.936, 6.376], [2.234, 13.403, 6.376], [2.234, 4.468, 6.376], [2.234, 8.936, 6.376], [6.639, 11.181, 8.141], [6.659, 2.229, 8.073], [6.731, 6.696, 8.169], [1.906, 11.163, 8.056], [2.153, 2.239, 8.092], [2.576, 6.697, 8.123], [4.224, 11.092, 9.543], [0.22, 6.909, 9.619], [8.865, 1.978, 9.808], [-0.133, 11.128, 9.942], [4.614, 6.755, 10.103], [4.518, 2.479, 10.008], [0.117, 4.461, 10.079], [4.172, 13.394, 10.542], [4.431, 5.404, 12.34], [6.047, 12.856, 12.387], [1.855, 4.051, 12.442], [1.984, 0.428, 12.458], [7.772, 8.511, 12.464], [8.939, 11.491, 12.537], [7.585, 5.085, 12.502], [5.584, 2.59, 12.569], [4.531, 9.574, 12.558], [5.898, 4.612, 14.359], [2.057, 2.29, 14.326], [5.149, 11.373, 14.367], [8.065, 6.818, 14.404], [8.879, 9.586, 14.506], [0.374, 13.353, 14.505], [0.056, 4.182, 14.5], [6.067, 8.735, 14.489], [5.738, 0.846, 14.53], [2.865, 5.135, 14.546], [7.899, 1.996, 14.624], [3.181, 9.007, 14.623], [1.514, 7.269, 14.643], [4.748, 6.733, 14.642], [1.88, 11.085, 14.674], [3.16, 13.159, 14.659], [7.538, 11.67, 14.694], [4.342, 2.848, 14.72], [7.571, 4.693, 16.447], [2.053, 3.868, 16.525], [7.961, 8.401, 16.518], [0.812, 5.972, 16.508], [6.204, 6.653, 16.509], [5.014, 12.847, 16.533], [1.695, 0.068, 16.536], [0.387, 2.099, 16.51], [4.646, 9.044, 16.555], [7.44, 13.299, 16.536], [6.684, 10.508, 16.561], [3.76, 1.576, 16.584], [3.302, 11.06, 16.576], [6.437, 2.516, 16.566], [0.429, 11.385, 16.618], [3.383, 6.932, 16.639], [1.433, 8.79, 16.685], [4.454, 4.373, 16.687], [6.072, 8.668, 18.568], [0.113, 4.204, 18.514], [3.091, 13.136, 18.571], [3.345, 9.049, 18.59], [6.35, 4.612, 18.548], [0.348, 0.135, 18.554], [2.646, 5.118, 18.573], [5.666, 0.67, 18.531], [8.574, 9.651, 18.573], [1.561, 7.292, 18.573], [4.565, 2.856, 18.585], [7.477, 11.843, 18.542], [4.804, 6.484, 18.542], [7.797, 2.052, 18.503], [1.823, 10.938, 18.55], [5.069, 11.304, 18.608], [8.064, 6.856, 18.52], [2.096, 2.365, 18.626], [6.191, 6.571, 20.533], [0.186, 2.121, 20.543], [3.181, 11.05, 20.555], [4.739, 9.136, 20.547], [7.728, 4.626, 20.53], [1.746, 0.213, 20.532], [4.442, 4.363, 20.544], [7.42, 13.291, 20.564], [1.451, 8.821, 20.541], [7.939, 8.312, 20.539], [1.959, 3.863, 20.558], [4.962, 12.798, 20.541], [6.821, 10.521, 20.546], [0.828, 6.054, 20.534], [3.844, 1.578, 20.54], [3.436, 6.948, 20.545], [6.408, 2.486, 20.536], [0.454, 11.428, 20.553], [6.068, 8.668, 22.524], [0.113, 4.199, 22.536], [3.091, 13.137, 22.52], [3.352, 9.073, 22.516], [6.35, 4.606, 22.508], [0.398, 0.138, 22.532], [2.634, 5.152, 22.516], [5.625, 0.676, 22.52], [8.601, 9.612, 22.525], [1.553, 7.319, 22.52], [4.545, 2.85, 22.505], [7.518, 11.788, 22.528], [4.804, 6.486, 22.539], [7.785, 2.011, 22.554], [1.811, 10.963, 22.559], [5.081, 11.304, 22.512], [8.065, 6.842, 22.524], [2.104, 2.365, 22.501]]}, "structure_relaxed_in_r2scan": {"lattice_angstrom": [[8.936, 0.0, 0.0], [0.0, 13.403, 0.0], [-0.144, -4.341, 41.099]], "species": ["Ru", "Ru", "Ru", "Ru", "Ru", "Ru", "Ru", "Ru", "Ru", "Ru", "Ru", "Si", "Ru", "Si", "Si", "Si", "Si", "Si", "Si", "Si", "Si", "Si", "Si", "Si", "Ru", "Ru", "Ru", "Ru", "Ru", "Ru", "Ru", "Ru", "Ru", "Ru", "Ru", "Ru", "Te", "Te", "Te", "Te", "Te", "Te", "Cd", "Cd", "Cd", "Cd", "Cd", "Cd", "Te", "Te", "Te", "Te", "Te", "Te", "Zn", "Zn", "Zn", "Zn", "Zn", "Zn", "Te", "Te", "Te", "Te", "Te", "Te", "Cd", "Cd", "Cd", "Cd", "Cd", "Cd", "Te", "Te", "Te", "Te", "Te", "Te", "Zn", "Zn", "Zn", "Zn", "Zn", "Zn", "Te", "Te", "Te", "Te", "Te", "Te", "Cd", "Cd", "Cd", "Cd", "Cd", "Cd", "Te", "Te", "Te", "Te", "Te", "Te", "Zn", "Zn", "Zn", "Zn", "Zn", "Zn", "Te", "Te", "Te", "Te", "Te", "Te", "Cd", "Cd", "Cd", "Cd", "Cd", "Cd", "Te", "Te", "Te", "Te", "Te", "Te", "Zn", "Zn", "Zn", "Te", "Te", "Te", "Te", "Zn", "Te", "Zn", "Te", "Ru", "Ru", "Ru", "Ru", "Ru", "Ru", "Ru", "Ru", "Ru", "Ru", "Si", "Ru", "Si", "Si", "Si", "Ru", "Si", "Si", "Si", "Si", "Si", "Ru", "Ru", "Si", "Si", "Ru", "Si", "Ru", "Ru", "Ru", "Ru", "Ru", "Ru", "Ru", "Ru", "Ru", "Ru", "Ru", "Ru", "Ru", "Ru", "Ru", "Ru", "Ru", "Ru", "Si", "Si", "Si", "Si", "Si", "Si", "Ru", "Ru", "Ru", "Ru", "Ru", "Ru", "Si", "Si", "Si", "Ru", "Ru", "Ru", "Si", "Si", "Si", "Ru", "Ru", "Ru", "Ru", "Ru", "Ru", "Ru", "Ru", "Ru", "Ru", "Ru", "Ru", "Ru", "Ru", "Ru", "Si", "Si", "Si", "Si", "Si", "Si", "Ru", "Ru", "Ru"], "cartesian_positions_angstrom": [[4.592, 8.678, -16.685], [7.558, 4.21, -16.68], [1.591, 13.122, -16.673], [6.529, 6.814, -16.6], [3.539, 11.254, -16.602], [0.55, 2.334, -16.61], [6.373, 10.981, -16.554], [3.439, 1.981, -16.592], [3.919, 5.889, -16.609], [6.822, 1.415, -16.547], [0.437, 6.511, -16.542], [5.14, 3.764, -16.524], [0.937, 10.268, -16.527], [8.105, 12.733, -16.513], [2.2, 8.208, -16.534], [4.742, 13.379, -16.52], [7.725, 8.987, -16.49], [1.735, 4.501, -16.519], [4.551, 7.137, -14.743], [7.49, 2.707, -14.709], [1.549, 11.603, -14.7], [5.02, 10.897, -14.661], [2.064, 1.947, -14.71], [8.004, 6.414, -14.647], [6.047, 5.028, -14.545], [3.064, 9.489, -14.534], [0.084, 0.582, -14.533], [6.19, 8.823, -14.506], [3.216, 13.272, -14.5], [3.172, 4.087, -14.689], [0.251, 4.344, -14.486], [6.122, 13.008, -14.477], [5.166, 2.268, -14.383], [0.174, 8.52, -14.43], [8.166, 11.15, -14.43], [2.251, 6.673, -14.424], [4.709, 0.539, -12.498], [7.888, 12.864, -12.506], [1.923, 4.85, -12.545], [1.961, 8.387, -12.492], [7.619, 9.426, -12.477], [5.297, 3.918, -12.317], [0.136, 2.399, -12.352], [3.204, 11.274, -12.348], [5.896, 6.885, -12.329], [6.64, 2.553, -10.225], [6.845, 11.203, -10.09], [2.192, 6.563, -10.088], [4.214, 11.186, -9.502], [0.274, 2.207, -9.388], [4.81, 6.717, -9.455], [8.548, 6.691, -9.356], [0.462, 11.122, -9.252], [4.104, 2.226, -9.224], [0.025, -0.082, -7.839], [8.936, 4.515, -7.866], [8.936, 8.89, -7.844], [4.453, 13.457, -7.827], [4.486, 4.398, -7.82], [4.466, 8.924, -7.893], [6.702, 0.0, -6.376], [6.702, 4.468, -6.376], [6.702, 8.936, -6.376], [2.234, 13.403, -6.376], [2.234, 4.468, -6.376], [2.234, 8.936, -6.376], [6.702, 11.169, -4.653], [6.702, 2.234, -4.653], [6.702, 6.702, -4.653], [2.234, 11.169, -4.653], [2.234, 2.234, -4.653], [2.234, 6.702, -4.653], [0.0, 11.169, -2.929], [8.936, 2.234, -2.929], [0.0, 6.702, -2.929], [4.468, 11.169, -2.929], [4.468, 2.234, -2.929], [4.468, 6.702, -2.929], [0.0, 0.0, -1.464], [8.936, 4.468, -1.464], [8.936, 8.936, -1.464], [4.468, 13.403, -1.464], [4.468, 4.468, -1.464], [4.468, 8.936, -1.464], [6.702, 0.0, 0.0], [6.702, 4.468, 0.0], [6.702, 8.936, 0.0], [2.234, 13.403, 0.0], [2.234, 4.468, 0.0], [2.234, 8.936, 0.0], [6.702, 11.169, 1.724], [6.702, 2.234, 1.724], [6.702, 6.702, 1.724], [2.234, 11.169, 1.724], [2.234, 2.234, 1.724], [2.234, 6.702, 1.724], [0.0, 11.169, 3.447], [8.936, 2.234, 3.447], [0.0, 6.702, 3.447], [4.468, 11.169, 3.447], [4.468, 2.234, 3.447], [4.468, 6.702, 3.447], [0.0, 0.0, 4.912], [8.936, 4.468, 4.912], [8.936, 8.936, 4.912], [4.468, 13.403, 4.912], [4.468, 4.468, 4.912], [4.468, 8.936, 4.912], [6.702, 0.0, 6.376], [6.702, 4.468, 6.376], [6.702, 8.936, 6.376], [2.234, 13.403, 6.376], [2.234, 4.468, 6.376], [2.234, 8.936, 6.376], [6.723, 11.188, 8.148], [6.672, 2.233, 8.078], [6.754, 6.698, 8.188], [1.96, 11.179, 8.063], [2.114, 2.233, 8.101], [2.55, 6.698, 8.128], [4.3, 11.082, 9.515], [0.221, 6.884, 9.671], [8.85, 1.938, 9.832], [-0.062, 10.912, 9.948], [4.599, 6.826, 10.076], [4.508, 2.51, 9.981], [0.116, 4.427, 10.075], [4.384, 13.395, 10.48], [4.36, 5.525, 12.33], [6.181, 12.925, 12.396], [1.733, 4.077, 12.549], [2.043, 0.404, 12.517], [7.694, 8.489, 12.513], [8.936, 11.547, 12.506], [7.51, 5.03, 12.528], [5.491, 2.656, 12.562], [4.465, 9.708, 12.66], [5.783, 4.695, 14.352], [2.026, 2.293, 14.372], [5.272, 11.476, 14.372], [7.956, 6.77, 14.445], [8.937, 9.536, 14.497], [0.397, 13.33, 14.527], [-0.095, 4.059, 14.517], [6.024, 8.783, 14.539], [5.647, 0.953, 14.496], [2.883, 5.236, 14.542], [7.878, 1.848, 14.62], [3.118, 8.846, 14.647], [1.372, 7.229, 14.657], [4.732, 6.789, 14.658], [1.944, 10.999, 14.713], [3.185, 13.106, 14.704], [7.649, 11.592, 14.738], [4.266, 2.905, 14.748], [7.538, 4.754, 16.481], [2.024, 3.859, 16.507], [7.919, 8.433, 16.514], [0.784, 5.922, 16.521], [6.157, 6.696, 16.539], [5.024, 12.826, 16.539], [1.707, 0.062, 16.557], [0.359, 2.064, 16.528], [4.611, 8.963, 16.604], [7.429, 13.27, 16.5], [6.595, 10.529, 16.61], [3.784, 1.554, 16.607], [3.37, 11.013, 16.584], [6.453, 2.518, 16.541], [0.452, 11.348, 16.62], [3.348, 6.891, 16.696], [1.404, 8.739, 16.714], [4.436, 4.354, 16.677], [6.055, 8.693, 18.598], [0.08, 4.201, 18.546], [3.08, 13.139, 18.578], [3.321, 9.016, 18.626], [6.33, 4.594, 18.551], [0.334, 0.091, 18.548], [2.605, 5.07, 18.58], [5.663, 0.685, 18.512], [8.538, 9.658, 18.58], [1.511, 7.253, 18.583], [4.533, 2.853, 18.59], [7.437, 11.852, 18.539], [4.78, 6.476, 18.567], [7.786, 2.027, 18.502], [1.836, 10.928, 18.534], [5.018, 11.3, 18.682], [8.021, 6.866, 18.532], [2.052, 2.361, 18.603], [6.156, 6.561, 20.553], [0.156, 2.092, 20.541], [3.113, 11.037, 20.578], [4.719, 9.138, 20.564], [7.699, 4.615, 20.539], [1.728, 0.165, 20.532], [4.438, 4.354, 20.54], [7.403, 13.269, 20.557], [1.428, 8.78, 20.56], [7.946, 8.286, 20.554], [1.966, 3.812, 20.57], [4.946, 12.814, 20.55], [6.828, 10.514, 20.548], [0.827, 6.006, 20.545], [3.821, 1.579, 20.54], [3.418, 6.909, 20.557], [6.396, 2.458, 20.545], [0.431, 11.389, 20.55], [6.047, 8.692, 22.525], [0.087, 4.211, 22.534], [3.052, 13.153, 22.535], [3.329, 9.01, 22.516], [6.333, 4.586, 22.53], [0.352, 0.117, 22.519], [2.633, 5.117, 22.531], [5.599, 0.675, 22.543], [8.557, 9.627, 22.546], [1.51, 7.271, 22.536], [4.5, 2.868, 22.497], [7.444, 11.79, 22.531], [4.784, 6.498, 22.56], [7.76, 2.026, 22.572], [1.787, 10.918, 22.582], [5.023, 11.316, 22.484], [8.021, 6.852, 22.545], [2.049, 2.352, 22.51]]}}, {"contact_face": "(001)", "contact_strains_percent": [1.2, -6.4], "area_angstrom2": 119.8, "formula": "Cd25Ru108Si60Te54Zn24", "electron_barrier_eV": 0.79, "hole_barrier_eV": 0.68, "interface_energy_J_per_m2": 1.35, "rough_electron_barriers_at_the_semiconductors_upper_and_lower_faces_from_the_field_in_its_middle_eV": [0.85, 0.74], "k_mesh": [4, 2, 1], "largest_force_eV_per_angstrom": 0.08, "relaxation_settled": true, "thickest_mixed_layer_angstrom": 0.0, "contact_atoms": 168, "contact_atoms_over_3.6_angstrom_from_the_semiconductors": 121, "structure_from_the_learned_potential": {"lattice_angstrom": [[4.468, 4.468, 0.0], [-13.403, 13.403, 0.0], [-3.949, 5.691, 45.487]], "species": ["Ru", "Ru", "Ru", "Ru", "Ru", "Ru", "Ru", "Ru", "Ru", "Ru", "Ru", "Ru", "Si", "Si", "Si", "Si", "Si", "Si", "Ru", "Ru", "Ru", "Ru", "Ru", "Si", "Si", "Ru", "Ru", "Si", "Si", "Ru", "Ru", "Ru", "Ru", "Si", "Si", "Ru", "Te", "Ru", "Te", "Te", "Te", "Te", "Te", "Cd", "Cd", "Cd", "Cd", "Cd", "Cd", "Te", "Te", "Te", "Te", "Te", "Te", "Zn", "Zn", "Zn", "Zn", "Zn", "Zn", "Te", "Te", "Te", "Te", "Te", "Te", "Cd", "Cd", "Cd", "Cd", "Cd", "Cd", "Te", "Te", "Te", "Te", "Te", "Te", "Zn", "Zn", "Zn", "Zn", "Zn", "Zn", "Te", "Te", "Te", "Te", "Te", "Te", "Cd", "Cd", "Cd", "Cd", "Cd", "Cd", "Te", "Te", "Te", "Te", "Te", "Te", "Zn", "Zn", "Zn", "Zn", "Zn", "Zn", "Te", "Te", "Te", "Te", "Te", "Te", "Cd", "Cd", "Cd", "Cd", "Cd", "Cd", "Te", "Te", "Te", "Te", "Te", "Te", "Zn", "Zn", "Zn", "Te", "Te", "Zn", "Te", "Te", "Te", "Te", "Zn", "Cd", "Zn", "Si", "Si", "Si", "Ru", "Si", "Si", "Ru", "Ru", "Ru", "Ru", "Si", "Ru", "Ru", "Ru", "Ru", "Ru", "Ru", "Si", "Si", "Si", "Si", "Si", "Si", "Ru", "Ru", "Ru", "Ru", "Ru", "Ru", "Ru", "Ru", "Ru", "Ru", "Ru", "Ru", "Si", "Si", "Si", "Si", "Si", "Si", "Ru", "Ru", "Ru", "Ru", "Ru", "Ru", "Ru", "Ru", "Ru", "Ru", "Ru", "Ru", "Si", "Si", "Si", "Si", "Si", "Si", "Ru", "Ru", "Ru", "Ru", "Ru", "Ru", "Ru", "Ru", "Ru", "Ru", "Ru", "Ru", "Si", "Si", "Si", "Si", "Si", "Si", "Ru", "Ru", "Ru", "Ru", "Ru", "Ru", "Ru", "Ru", "Ru", "Ru", "Ru", "Ru", "Si", "Si", "Si", "Si", "Si", "Si", "Ru", "Ru", "Ru", "Ru", "Ru", "Ru", "Ru", "Ru", "Ru", "Ru", "Ru", "Ru", "Si", "Si", "Si", "Si", "Si", "Si", "Ru", "Ru", "Ru", "Ru", "Ru", "Ru", "Ru", "Ru", "Ru", "Ru", "Ru", "Ru", "Si", "Si", "Si", "Si", "Si", "Si"], "cartesian_positions_angstrom": [[-9.745, 14.058, -17.13], [-6.274, 13.426, -17.088], [-6.916, 8.208, -17.04], [-0.627, 1.478, -17.026], [-3.127, 7.465, -16.95], [0.306, 6.688, -16.919], [-2.877, 10.111, -16.742], [0.054, 3.979, -16.659], [-9.757, 16.736, -16.666], [-10.294, 11.52, -16.63], [-6.602, 10.834, -16.607], [-3.838, 4.858, -16.357], [-1.656, 5.568, -15.86], [-8.285, 12.425, -15.86], [2.014, 5.017, -15.788], [-4.56, 11.645, -15.818], [-5.219, 6.657, -15.758], [-12.127, 12.772, -15.635], [1.627, 1.689, -15.776], [-7.966, 14.865, -15.22], [-8.59, 9.479, -15.282], [-2.164, 2.933, -15.078], [-4.918, 8.993, -15.118], [-0.098, 7.72, -14.684], [-2.595, 9.078, -14.705], [-6.404, 12.696, -14.472], [-7.073, 7.153, -14.435], [0.124, 2.913, -14.501], [-9.973, 15.927, -14.498], [-10.08, 13.333, -14.445], [-3.114, 6.799, -14.338], [0.193, 5.41, -14.345], [-0.522, 0.493, -14.354], [-10.317, 10.831, -14.36], [-6.626, 10.337, -14.237], [-0.742, 9.646, -13.508], [-2.644, 4.524, -12.844], [-8.43, 11.212, -13.015], [-4.304, 13.021, -12.766], [-5.043, 7.901, -12.732], [-8.083, 13.774, -12.7], [-11.931, 13.615, -12.495], [2.022, 4.849, -12.455], [-1.467, 7.413, -11.949], [-6.554, 10.848, -11.102], [-10.847, 11.34, -11.151], [2.229, 2.454, -10.922], [-2.03, 10.218, -11.06], [-2.239, 2.516, -10.603], [-8.816, 11.14, -9.236], [-4.319, 11.004, -9.429], [-0.239, 6.79, -9.368], [-4.271, 6.649, -9.398], [-8.832, 15.656, -9.344], [0.061, 2.307, -9.13], [-4.45, 13.292, -7.855], [-8.933, 13.443, -7.837], [-0.011, 9.024, -7.855], [-4.471, 8.775, -7.874], [-0.0, -0.047, -7.809], [-0.023, 4.591, -7.8], [-6.702, 13.403, -6.376], [-11.169, 13.403, -6.376], [-2.234, 8.936, -6.376], [-6.702, 8.936, -6.376], [2.234, 4.468, -6.376], [-2.234, 4.468, -6.376], [-6.702, 11.169, -4.653], [-11.169, 11.169, -4.653], [-2.234, 6.702, -4.653], [-6.702, 6.702, -4.653], [-11.169, 15.637, -4.653], [2.234, 6.702, -4.653], [-4.468, 11.169, -2.929], [-8.936, 11.169, -2.929], [0.0, 6.702, -2.929], [-4.468, 6.702, -2.929], [-8.936, 15.637, -2.929], [0.0, 2.234, -2.929], [-4.468, 13.403, -1.464], [-8.936, 13.403, -1.464], [0.0, 8.936, -1.464], [-4.468, 8.936, -1.464], [0.0, 0.0, -1.464], [0.0, 4.468, -1.464], [-6.702, 13.403, 0.0], [-11.169, 13.403, 0.0], [-2.234, 8.936, 0.0], [-6.702, 8.936, 0.0], [2.234, 4.468, 0.0], [-2.234, 4.468, 0.0], [-6.702, 11.169, 1.724], [-11.169, 11.169, 1.724], [-2.234, 6.702, 1.724], [-6.702, 6.702, 1.724], [-11.169, 15.637, 1.724], [2.234, 6.702, 1.724], [-4.468, 11.169, 3.447], [-8.936, 11.169, 3.447], [0.0, 6.702, 3.447], [-4.468, 6.702, 3.447], [-8.936, 15.637, 3.447], [0.0, 2.234, 3.447], [-4.468, 13.403, 4.912], [-8.936, 13.403, 4.912], [0.0, 8.936, 4.912], [-4.468, 8.936, 4.912], [0.0, 0.0, 4.912], [0.0, 4.468, 4.912], [-6.702, 13.403, 6.376], [-11.169, 13.403, 6.376], [-2.234, 8.936, 6.376], [-6.702, 8.936, 6.376], [2.234, 4.468, 6.376], [-2.234, 4.468, 6.376], [-6.801, 11.174, 8.08], [-11.092, 11.158, 8.094], [-2.306, 6.704, 8.15], [-6.769, 6.708, 8.106], [-10.899, 15.649, 8.06], [2.189, 6.723, 8.134], [-4.584, 10.872, 9.762], [-4.556, 6.919, 9.876], [-0.018, 6.486, 9.876], [-8.803, 15.352, 9.912], [0.16, 2.334, 9.779], [-8.958, 11.289, 9.941], [-4.408, 13.286, 10.28], [-8.759, 17.769, 10.531], [-0.241, 8.947, 10.615], [-2.447, 4.414, 12.287], [-2.384, 9.131, 12.271], [-0.192, 3.048, 12.354], [3.154, 5.032, 12.839], [-7.117, 13.226, 12.919], [-10.926, 14.185, 12.952], [-7.904, 8.556, 13.02], [-4.173, 7.349, 13.135], [0.139, 6.946, 13.145], [-11.377, 11.381, 13.462], [0.754, 4.125, 14.456], [-5.568, 10.813, 14.469], [-1.93, 10.473, 14.525], [0.544, 1.825, 14.574], [-2.297, 5.492, 14.63], [-8.911, 16.979, 14.633], [-8.878, 14.523, 14.649], [-9.656, 9.626, 14.678], [-5.859, 8.52, 14.661], [-2.009, 7.954, 14.716], [-9.316, 11.992, 14.744], [-3.679, 11.787, 15.381], [-7.158, 12.288, 15.414], [-11.22, 13.127, 15.454], [2.723, 4.964, 15.497], [-4.296, 6.288, 15.525], [-0.215, 5.844, 15.625], [-10.842, 15.423, 16.021], [-1.155, 2.721, 16.066], [-3.934, 8.633, 16.063], [-7.659, 9.633, 16.027], [-0.149, 8.233, 16.1], [-7.019, 14.694, 16.194], [-2.512, 4.455, 16.806], [-5.552, 10.352, 16.817], [0.933, 3.637, 16.896], [-8.792, 16.32, 16.858], [-2.033, 9.731, 16.863], [-9.402, 11.166, 16.919], [-9.078, 13.728, 17.289], [0.495, 1.072, 17.3], [-2.262, 7.086, 17.316], [-5.325, 13.028, 17.311], [-6.056, 7.816, 17.306], [1.465, 6.284, 17.586], [-3.633, 11.429, 18.086], [-4.358, 6.237, 18.088], [-7.367, 12.203, 18.159], [3.005, 4.556, 18.153], [-11.15, 12.933, 18.128], [-0.647, 5.498, 18.218], [-3.948, 8.957, 18.602], [-0.19, 8.273, 18.567], [-7.668, 9.751, 18.534], [-10.741, 15.579, 18.587], [-7.0, 14.98, 18.588], [-1.016, 3.08, 18.667], [-1.858, 10.48, 19.455], [-2.618, 5.312, 19.505], [-5.567, 11.195, 19.428], [-8.611, 17.152, 19.48], [-9.336, 11.982, 19.493], [1.103, 4.41, 19.557], [-2.167, 7.989, 19.859], [1.519, 7.358, 19.999], [-5.925, 8.73, 19.838], [-8.938, 14.678, 19.863], [-5.176, 13.974, 19.79], [0.725, 1.937, 19.854], [-3.519, 12.376, 20.655], [-4.254, 7.157, 20.706], [-7.203, 13.118, 20.659], [3.138, 5.671, 20.732], [-10.977, 13.835, 20.734], [-0.501, 6.406, 20.72], [-3.879, 9.757, 21.19], [-0.169, 9.031, 21.218], [-7.601, 10.512, 21.162], [2.825, 3.047, 21.232], [-6.875, 15.725, 21.223], [-0.927, 3.819, 21.261], [-1.847, 10.621, 22.015], [-2.592, 5.397, 22.077], [-5.558, 11.368, 21.951], [-8.538, 17.319, 22.037], [-9.279, 12.066, 22.041], [1.143, 4.652, 22.062], [-2.244, 7.822, 22.417], [1.462, 7.115, 22.507], [-5.996, 8.597, 22.401], [-8.937, 14.521, 22.409], [-5.196, 13.834, 22.396], [0.728, 1.897, 22.422], [-3.643, 11.597, 23.276], [-4.382, 6.37, 23.347], [-7.299, 12.362, 23.262], [3.105, 4.925, 23.336], [-11.04, 13.077, 23.348], [-0.628, 5.653, 23.36], [-4.042, 8.812, 23.679], [-0.317, 8.135, 23.739], [-7.74, 9.556, 23.75], [-10.699, 15.517, 23.714], [-6.973, 14.813, 23.687], [-1.025, 2.905, 23.738], [-2.041, 9.678, 24.535], [-2.712, 4.472, 24.596], [-5.699, 10.426, 24.506], [-8.664, 16.395, 24.516], [-9.375, 11.171, 24.537], [1.055, 3.719, 24.528], [-2.359, 7.075, 25.069], [1.365, 6.342, 25.11], [-6.126, 7.8, 25.004], [-8.994, 13.785, 25.026], [-5.304, 13.052, 25.017], [0.688, 1.126, 25.052], [-3.716, 11.446, 25.884], [-4.422, 6.272, 25.932], [-7.347, 12.13, 25.736], [3.092, 4.762, 25.854], [-11.004, 12.948, 25.947], [-0.686, 5.49, 25.935], [-4.166, 8.946, 26.266], [-0.254, 8.297, 26.265], [-7.64, 9.655, 26.345], [-10.596, 15.657, 26.289], [-6.932, 14.98, 26.226], [-0.957, 3.031, 26.254], [-1.989, 10.391, 27.101], [-2.628, 5.423, 27.344], [-5.666, 11.255, 27.16], [-8.545, 17.21, 27.137], [-9.173, 11.998, 27.196], [1.168, 4.395, 27.116], [-2.306, 7.968, 27.427], [1.586, 7.451, 27.6], [-6.046, 8.913, 27.897], [-8.815, 14.69, 27.64], [-5.158, 14.033, 27.496], [0.816, 1.982, 27.574]]}, "structure_relaxed_in_r2scan": {"lattice_angstrom": [[4.468, 4.468, 0.0], [-13.403, 13.403, 0.0], [-3.973, 5.704, 45.48]], "species": ["Ru", "Ru", "Ru", "Ru", "Ru", "Ru", "Ru", "Ru", "Ru", "Ru", "Ru", "Ru", "Si", "Si", "Si", "Si", "Si", "Si", "Ru", "Ru", "Ru", "Ru", "Ru", "Si", "Si", "Ru", "Ru", "Si", "Si", "Ru", "Ru", "Ru", "Ru", "Si", "Si", "Ru", "Te", "Ru", "Te", "Te", "Te", "Te", "Te", "Cd", "Cd", "Cd", "Cd", "Cd", "Cd", "Te", "Te", "Te", "Te", "Te", "Te", "Zn", "Zn", "Zn", "Zn", "Zn", "Zn", "Te", "Te", "Te", "Te", "Te", "Te", "Cd", "Cd", "Cd", "Cd", "Cd", "Cd", "Te", "Te", "Te", "Te", "Te", "Te", "Zn", "Zn", "Zn", "Zn", "Zn", "Zn", "Te", "Te", "Te", "Te", "Te", "Te", "Cd", "Cd", "Cd", "Cd", "Cd", "Cd", "Te", "Te", "Te", "Te", "Te", "Te", "Zn", "Zn", "Zn", "Zn", "Zn", "Zn", "Te", "Te", "Te", "Te", "Te", "Te", "Cd", "Cd", "Cd", "Cd", "Cd", "Cd", "Te", "Te", "Te", "Te", "Te", "Te", "Zn", "Zn", "Zn", "Te", "Te", "Zn", "Te", "Te", "Te", "Te", "Zn", "Cd", "Zn", "Si", "Si", "Si", "Ru", "Si", "Si", "Ru", "Ru", "Ru", "Ru", "Si", "Ru", "Ru", "Ru", "Ru", "Ru", "Ru", "Si", "Si", "Si", "Si", "Si", "Si", "Ru", "Ru", "Ru", "Ru", "Ru", "Ru", "Ru", "Ru", "Ru", "Ru", "Ru", "Ru", "Si", "Si", "Si", "Si", "Si", "Si", "Ru", "Ru", "Ru", "Ru", "Ru", "Ru", "Ru", "Ru", "Ru", "Ru", "Ru", "Ru", "Si", "Si", "Si", "Si", "Si", "Si", "Ru", "Ru", "Ru", "Ru", "Ru", "Ru", "Ru", "Ru", "Ru", "Ru", "Ru", "Ru", "Si", "Si", "Si", "Si", "Si", "Si", "Ru", "Ru", "Ru", "Ru", "Ru", "Ru", "Ru", "Ru", "Ru", "Ru", "Ru", "Ru", "Si", "Si", "Si", "Si", "Si", "Si", "Ru", "Ru", "Ru", "Ru", "Ru", "Ru", "Ru", "Ru", "Ru", "Ru", "Ru", "Ru", "Si", "Si", "Si", "Si", "Si", "Si", "Ru", "Ru", "Ru", "Ru", "Ru", "Ru", "Ru", "Ru", "Ru", "Ru", "Ru", "Ru", "Si", "Si", "Si", "Si", "Si", "Si"], "cartesian_positions_angstrom": [[-9.759, 14.08, -17.179], [-6.23, 13.43, -17.15], [-6.889, 8.196, -17.084], [-0.528, 1.482, -17.089], [-3.051, 7.459, -16.948], [0.282, 6.692, -16.941], [-2.868, 10.119, -16.766], [0.088, 3.997, -16.648], [-9.727, 16.766, -16.71], [-10.268, 11.549, -16.67], [-6.575, 10.843, -16.664], [-3.78, 4.861, -16.47], [-1.632, 5.555, -15.851], [-8.248, 12.477, -15.958], [2.063, 5.068, -15.829], [-4.544, 11.657, -15.854], [-5.21, 6.654, -15.822], [-12.095, 12.796, -15.61], [1.673, 1.717, -15.715], [-7.936, 14.896, -15.262], [-8.593, 9.483, -15.342], [-2.104, 2.915, -15.168], [-4.935, 8.981, -15.159], [0.039, 7.788, -14.753], [-2.647, 9.09, -14.681], [-6.409, 12.688, -14.504], [-7.067, 7.096, -14.43], [0.162, 2.956, -14.491], [-9.925, 15.984, -14.531], [-10.008, 13.33, -14.441], [-3.158, 6.75, -14.353], [0.245, 5.488, -14.349], [-0.489, 0.517, -14.348], [-10.268, 10.887, -14.394], [-6.64, 10.341, -14.296], [-0.735, 9.582, -13.501], [-2.547, 4.531, -12.857], [-8.388, 11.168, -12.983], [-4.284, 12.995, -12.824], [-5.058, 7.868, -12.784], [-8.014, 13.758, -12.717], [-11.879, 13.591, -12.483], [2.029, 4.853, -12.468], [-1.416, 7.316, -12.057], [-6.508, 10.795, -11.092], [-11.0, 11.335, -11.023], [2.227, 2.448, -10.937], [-1.957, 10.135, -11.036], [-2.259, 2.51, -10.596], [-8.826, 11.142, -9.283], [-4.28, 10.993, -9.43], [-0.254, 6.798, -9.365], [-4.262, 6.643, -9.374], [-8.892, 15.657, -9.283], [0.052, 2.324, -9.135], [-4.452, 13.287, -7.871], [-8.942, 13.425, -7.828], [-0.012, 9.025, -7.846], [-4.48, 8.776, -7.872], [-0.008, -0.014, -7.802], [-0.019, 4.607, -7.803], [-6.702, 13.403, -6.376], [-11.169, 13.403, -6.376], [-2.234, 8.936, -6.376], [-6.702, 8.936, -6.376], [2.234, 4.468, -6.376], [-2.234, 4.468, -6.376], [-6.702, 11.169, -4.653], [-11.169, 11.169, -4.653], [-2.234, 6.702, -4.653], [-6.702, 6.702, -4.653], [-11.169, 15.637, -4.653], [2.234, 6.702, -4.653], [-4.468, 11.169, -2.929], [-8.936, 11.169, -2.929], [0.0, 6.702, -2.929], [-4.468, 6.702, -2.929], [-8.936, 15.637, -2.929], [0.0, 2.234, -2.929], [-4.468, 13.403, -1.464], [-8.936, 13.403, -1.464], [0.0, 8.936, -1.464], [-4.468, 8.936, -1.464], [0.0, 0.0, -1.464], [0.0, 4.468, -1.464], [-6.702, 13.403, 0.0], [-11.169, 13.403, 0.0], [-2.234, 8.936, 0.0], [-6.702, 8.936, 0.0], [2.234, 4.468, 0.0], [-2.234, 4.468, 0.0], [-6.702, 11.169, 1.724], [-11.169, 11.169, 1.724], [-2.234, 6.702, 1.724], [-6.702, 6.702, 1.724], [-11.169, 15.637, 1.724], [2.234, 6.702, 1.724], [-4.468, 11.169, 3.447], [-8.936, 11.169, 3.447], [0.0, 6.702, 3.447], [-4.468, 6.702, 3.447], [-8.936, 15.637, 3.447], [0.0, 2.234, 3.447], [-4.468, 13.403, 4.912], [-8.936, 13.403, 4.912], [0.0, 8.936, 4.912], [-4.468, 8.936, 4.912], [0.0, 0.0, 4.912], [0.0, 4.468, 4.912], [-6.702, 13.403, 6.376], [-11.169, 13.403, 6.376], [-2.234, 8.936, 6.376], [-6.702, 8.936, 6.376], [2.234, 4.468, 6.376], [-2.234, 4.468, 6.376], [-6.816, 11.177, 8.082], [-11.088, 11.16, 8.095], [-2.302, 6.706, 8.144], [-6.802, 6.703, 8.118], [-10.92, 15.648, 8.069], [2.202, 6.719, 8.136], [-4.611, 10.864, 9.784], [-4.551, 6.918, 9.862], [-0.023, 6.479, 9.849], [-8.805, 15.357, 9.892], [0.152, 2.325, 9.796], [-8.966, 11.276, 9.955], [-4.416, 13.276, 10.325], [-8.791, 17.758, 10.594], [-0.217, 8.939, 10.594], [-2.498, 4.337, 12.339], [-2.316, 9.176, 12.236], [-0.199, 3.076, 12.382], [3.19, 5.052, 12.878], [-7.085, 13.194, 12.953], [-10.925, 14.259, 12.998], [-7.765, 8.549, 13.064], [-4.188, 7.266, 13.056], [-0.055, 6.978, 13.167], [-11.35, 11.343, 13.508], [0.72, 4.203, 14.552], [-5.506, 10.836, 14.553], [-1.877, 10.399, 14.534], [0.581, 1.912, 14.565], [-2.363, 5.456, 14.637], [-8.866, 16.954, 14.632], [-8.842, 14.52, 14.601], [-9.602, 9.62, 14.63], [-5.693, 8.515, 14.672], [-2.232, 7.957, 14.744], [-9.318, 11.973, 14.731], [-3.563, 11.79, 15.391], [-7.167, 12.267, 15.402], [-11.199, 13.171, 15.425], [2.784, 4.93, 15.497], [-4.301, 6.269, 15.601], [-0.32, 5.909, 15.67], [-10.816, 15.439, 16.029], [-1.167, 2.684, 16.098], [-3.962, 8.612, 16.262], [-7.653, 9.604, 16.037], [-0.233, 8.293, 16.054], [-7.007, 14.614, 16.198], [-2.548, 4.418, 16.823], [-5.592, 10.376, 16.858], [0.935, 3.636, 16.908], [-8.745, 16.32, 16.863], [-2.009, 9.712, 16.908], [-9.421, 11.166, 16.908], [-9.084, 13.737, 17.288], [0.548, 1.087, 17.325], [-2.283, 7.073, 17.363], [-5.323, 13.037, 17.311], [-6.083, 7.819, 17.367], [1.418, 6.301, 17.587], [-3.649, 11.432, 18.109], [-4.38, 6.241, 18.113], [-7.367, 12.209, 18.125], [3.01, 4.609, 18.11], [-11.134, 12.944, 18.14], [-0.668, 5.483, 18.226], [-3.946, 8.996, 18.662], [-0.186, 8.276, 18.572], [-7.68, 9.771, 18.541], [-10.711, 15.614, 18.566], [-6.98, 14.988, 18.576], [-0.979, 3.068, 18.658], [-1.868, 10.47, 19.477], [-2.634, 5.296, 19.497], [-5.596, 11.226, 19.426], [-8.614, 17.153, 19.446], [-9.331, 11.964, 19.456], [1.108, 4.415, 19.508], [-2.154, 7.949, 19.851], [1.538, 7.349, 19.982], [-5.934, 8.731, 19.847], [-8.928, 14.656, 19.834], [-5.186, 13.932, 19.788], [0.75, 1.92, 19.855], [-3.519, 12.406, 20.654], [-4.239, 7.183, 20.7], [-7.222, 13.142, 20.646], [3.162, 5.691, 20.709], [-10.962, 13.864, 20.699], [-0.478, 6.418, 20.719], [-3.862, 9.792, 21.22], [-0.171, 9.055, 21.203], [-7.593, 10.54, 21.155], [2.823, 3.092, 21.205], [-6.87, 15.761, 21.192], [-0.889, 3.833, 21.243], [-1.838, 10.6, 22.058], [-2.578, 5.349, 22.079], [-5.556, 11.319, 21.996], [-8.54, 17.272, 22.058], [-9.283, 12.026, 22.051], [1.153, 4.636, 22.074], [-2.259, 7.804, 22.423], [1.458, 7.119, 22.499], [-5.992, 8.58, 22.406], [-8.944, 14.526, 22.406], [-5.219, 13.824, 22.392], [0.727, 1.864, 22.424], [-3.632, 11.638, 23.277], [-4.354, 6.368, 23.323], [-7.298, 12.375, 23.222], [3.115, 4.941, 23.309], [-11.023, 13.102, 23.299], [-0.613, 5.671, 23.333], [-4.038, 8.822, 23.67], [-0.315, 8.185, 23.68], [-7.739, 9.603, 23.688], [-10.693, 15.571, 23.655], [-6.979, 14.857, 23.641], [-1.02, 2.944, 23.678], [-2.037, 9.66, 24.513], [-2.708, 4.447, 24.572], [-5.697, 10.398, 24.499], [-8.663, 16.372, 24.498], [-9.387, 11.154, 24.504], [1.045, 3.695, 24.503], [-2.365, 7.061, 25.056], [1.372, 6.319, 25.099], [-6.101, 7.771, 24.989], [-8.981, 13.772, 25.002], [-5.334, 13.044, 24.99], [0.684, 1.113, 25.036], [-3.71, 11.531, 25.869], [-4.417, 6.317, 25.944], [-7.354, 12.108, 25.706], [3.099, 4.79, 25.859], [-11.002, 13.001, 25.905], [-0.691, 5.525, 25.891], [-4.128, 8.968, 26.275], [-0.251, 8.318, 26.23], [-7.64, 9.652, 26.311], [-10.587, 15.665, 26.278], [-6.936, 15.031, 26.207], [-0.954, 3.045, 26.228], [-2.003, 10.41, 27.075], [-2.625, 5.395, 27.318], [-5.667, 11.24, 27.121], [-8.531, 17.198, 27.104], [-9.189, 12.0, 27.156], [1.144, 4.405, 27.073], [-2.272, 7.967, 27.446], [1.579, 7.449, 27.573], [-6.04, 8.877, 27.835], [-8.802, 14.651, 27.604], [-5.171, 14.036, 27.425], [0.827, 1.994, 27.544]]}}], "notes_on_the_results": {"notes": ["in cells 1 and 2 the two interfaces together are rich in the semiconductor's anions, as the search could choose among a face's endings and add atoms; a real contact with fewer to draw on could have another barrier", "the search could add or remove atoms at the chemical potentials given, as if from a reservoir, and the interface energy includes what that gained; had the two crystals been their only source, with pure elements left over or the alloy's proportions shifted, the same cells would give 1.74 J/m², or less if those elements reacted in turn", "along (001) this ordered alloy is a stack of pure planes, and the search tried only three of each face's four endings, so which parent compound's layer meets the contact, and a surplus of up to a plane, may come from that limit or from only a slight preference"]}, "run_times": ["structure search with the learned potential PET-MAD, 2 runs (227 to 271 atoms): 1,454 to 1,729 s each on 16 vCPUs (AMD EPYC).", "r²SCAN relaxation in our DFT code, 2 runs (227 to 271 atoms): 665 to 1,098 s each on 60 vCPUs (Intel Xeon).", "r²SCAN single point in our DFT code (227 atoms): 1,330 s on 60 vCPUs (Intel Xeon).", "r²SCAN single point in our DFT code (271 atoms): 574 s on 60 vCPUs (Intel Xeon)."]}